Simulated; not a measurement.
{"formula": "Mo2BC", "space_group": "Cmcm", "property": "optical response and colour of a metal", "method": {"name": "r²SCAN", "program": "dft", "known_error": "In our tests on 21 metals, its reflectance near 633 nm missed the measured one by 4 percentage points in the median, but by 19 to 28 in copper, TiN and AuAl₂, and in an earlier test by 38 in VN."}, "notes": ["The spectrum is that of independent particles, without local fields or spin–orbit coupling. The free electrons' damping isn't calculated, but taken as 0.1 eV. The transitions between bands are smeared by 0.1 eV, and their lifetimes, which would smooth peaks and dips, are left out.", "A reflectance is a flat surface's at normal incidence, and the colour is that of its mirror reflection in daylight. They and ε are means over polarisations. The film is free-standing and has that mean ε, and the sunlight is AM1.5G. The sphere is far smaller than the wavelength, and a value for a range is a mean over photon energy.", "The lowest plasmon is taken as the first energy at which ε₁ rises through zero with an ε₂ under 2, or under 5 if that zero is sharp."], "values": {"unscreened_plasma_energy_of_free_electrons_eV": 4.87, "least_unscreened_plasma_energy_over_polarisations_eV": 3.17, "polarisation_of_plasmon_and_onset": "along a", "lowest_plasmon_eV": null, "interband_onset_eV": null, "reflectance_percent": {"450 nm": 61, "550 nm": 62, "633 nm": 63, "650 nm": 62}, "permittivity_at_633_nm": {"ε1": 1.6, "ε2": 40}, "interband_ε2": {"0.5 eV": 49, "0.75 eV": 37, "1 eV": 35, "1.25 eV": 37, "1.5 eV": 33, "2 eV": 38, "3 eV": 18, "5 eV": 11}, "colour_CIELAB": {"L*": 83, "a*": 0, "b*": 1, "C*": 1}, "sunlight_absorbed_by_an_opaque_piece_percent": 38, "daylight_through_a_10_nm_film_percent": 12, "width_of_hyperbolic_range_eV": 0.0, "absorption_of_a_small_sphere_in_water_um2_per_um3": {"400 to 700 nm": 9.7, "700 to 1350 nm": 3.5}, "mean_interband_ε2_from_800_to_2500_nm": 37}, "structure": {"cell": {"a": 3.096, "b": 17.416, "c": 3.066}, "sites": [["Mo", "4c", 0, 0.0718, 0.25], ["Mo", "4c", 0, 0.3153, 0.25], ["B", "4c", 0, 0.4715, 0.25], ["C", "4c", 0, 0.1914, 0.25]], "relaxed_in": "r²SCAN", "starting_structure": "a calculated one from the Materials Project"}, "ground_state": {"method": "r²SCAN", "program": "dft", "energy_above_hull_meV_per_atom": 63, "magnetic_order": "none"}, "notes_on_the_results": {"notes": ["The free electrons' plasma energy is 4.87 eV (5.6 along a, 3.2 along b and 5.5 along c). The plasmon is given for light polarised along a, where the crystal conducts best. That polarisation's ε₁ first rises through zero at 0.95 eV, but with an ε₂ of 49 that is too damped to count as a plasmon. That polarisation has no plasmon up to 24 eV.", "For light polarised along a, the ε₂ of the transitions between bands is already over 1 at 0.3 eV, the lowest energy that is looked at, so no onset is given.", "At 633 nm, by axis, ε is −2.1 + 47i along a, 11 + 27i along b and −4.1 + 45i along c. Depending on the polarisation, it reflects 67% along a, 54% along b and 67% along c, a contrast of 13 points.", "The absorption of a small sphere of it in water has no strong, clear peak between 0.5 and 5 eV, but rises to 37 μm² per μm³ by 5 eV. The sphere's plasmon needs ε₁ near −3.5 and a small ε₂.", "From 1.91 eV to 5.60 eV, ε₁ is negative for one polarisation and positive for another, and that is the widest of several such stretches. But to count as hyperbolic it has to be larger in size than ε₂ in both, and no such range is 0.05 eV wide. Within that stretch it comes nearest at 5.08 eV, where ε is 2.6 + 10i along a, −4.8 + 13i along b and 5.2 + 9.7i along c."]}, "run_times": {"this_property": ["r²SCAN single point with independent-particle optics (8 atoms, 720 k-points, 49 empty bands): 13 min on 4 vCPUs (AMD EPYC)."]}}